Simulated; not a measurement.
{"formula": "C12H13CdNO6S2", "space_group": "P2_1", "property": "orbital make-up of the electronic states", "method": {"name": "r²SCAN+rVV10, with Löwdin's projections of the states", "program": "our DFT code", "known_error": "In our tests on 61 crystals, our DFT code and VASP agreed within 0.05 eV on a centre and 1 point on a share nine times in ten, but another choice of orbitals often changes a share by 10 to 60% of itself, and typically moves a centre by 0.1 eV, or by 0.3 for an early metal's d and 0.7 for a metal's p."}, "notes": ["Our DFT code projects the states on free atoms' orbitals, made orthogonal by Löwdin's method, and our own script averages over energy, so counts and shares are approximate.", "A shell's centre is the mean energy of the middle 80% of its filled states, over all its element's atoms, and its marks are the means around their 10% and 90% points. Its count includes its share of the bonds, so a formally empty shell has one too.", "What a shell has below the lowest energy that is counted, as in the 2s bands of N, O and F, is left out, so its count can be short.", "In our tests against measurement (in arXiv:1505.05245 and arXiv:2007.11150), r²SCAN put the d states of Zn and Cd 1.6 to 3.2 eV too high.", "Energies are from the valence-band top, and states are counted down to −12 eV, or −17 for Cd 4d. A shell may have gaps between its marks, so its centre is a mean and needn't be a level. Weight in a distant band can pull a mark far out, and the centre too.", "The shares of the highest filled and the lowest empty state are means over any states that are degenerate with them. Those within 0.3 eV can differ, since a flatter band nearby can outweigh that state.", "The rest of the states lies in shells that aren't named, such as most elements' outer s, or in no orbital, as between the atoms. Most metals' empty p shells aren't projected on, so their neighbours' counts and shares take in part of that weight.", "The remaining notes are on the crystal's structure and ground state.", "The gap in r²SCAN+rVV10 is typically 20 to 30% too narrow, by our tests."], "values": {"filled_shells": {"N 2p": {"electrons_per_atom": 3.9, "centre_eV": -4.73, "lower_mark_eV": -9.4, "upper_mark_eV": -0.8}, "H 1s": {"electrons_per_atom": 0.6, "centre_eV": -5.24, "lower_mark_eV": -9.5, "upper_mark_eV": -2.5}, "Cd 4d": {"electrons_per_atom": 10.0, "centre_eV": -6.75, "lower_mark_eV": -7.8, "upper_mark_eV": -5.0}, "C 2p": {"electrons_per_atom": 2.7, "centre_eV": -4.71, "lower_mark_eV": -8.8, "upper_mark_eV": -1.1}, "O 2p": {"electrons_per_atom": 4.8, "centre_eV": -3.48, "lower_mark_eV": -7.5, "upper_mark_eV": -1.1}, "S 3p": {"electrons_per_atom": 2.7, "centre_eV": -3.76, "lower_mark_eV": -8.2, "upper_mark_eV": -0.3}}, "shares_within_0.3_eV_of_the_valence_band_top_percent": {"C 2p": 34, "S 3p": 29, "O 2p": 20, "N 2p": 8, "H 1s": 3, "Cd 4d": 2, "the rest": 4}, "shares_within_0.3_eV_of_the_conduction_band_bottom_percent": {"C 2p": 73, "O 2p": 5, "H 1s": 5, "S 3p": 4, "N 2p": 3, "the rest": 10}, "shares_of_the_highest_filled_state_percent": {"S 3p": 36, "C 2p": 30, "O 2p": 19, "N 2p": 7, "H 1s": 3, "Cd 4d": 3, "the rest": 3}, "shares_of_the_lowest_empty_state_percent": {"C 2p": 75, "H 1s": 6, "S 3p": 4, "O 2p": 3, "N 2p": 2, "the rest": 10}}, "structure": {"cell": {"a": 8.479, "b": 5.992, "c": 14.307, "beta": 95.03}, "sites": [["N", "2a", 0.1631, 0.006, 0.1842], ["H", "2a", 0.0254, 0.047, 0.9101], ["H", "2a", 0.0277, 0.3222, 0.9548], ["H", "2a", 0.1039, 0.1814, 0.612], ["H", "2a", 0.1245, 0.2795, 0.4988], ["H", "2a", 0.1443, 0.6775, 0.232], ["H", "2a", 0.1653, 0.9035, 0.7774], ["H", "2a", 0.1998, 0.0136, 0.531], ["H", "2a", 0.2333, 0.5867, 0.6383], ["H", "2a", 0.2383, 0.084, 0.1431], ["H", "2a", 0.264, 0.6826, 0.3927], ["H", "2a", 0.3408, 0.0361, 0.7492], ["H", "2a", 0.4811, 0.0128, 0.5489], ["H", "2a", 0.4904, 0.7562, 0.6995], ["Cd", "2a", 0.408, 0.3987, 0.9508], ["C", "2a", 0.0154, 0.2224, 0.8908], ["C", "2a", 0.1425, 0.767, 0.1653], ["C", "2a", 0.1843, 0.183, 0.5563], ["C", "2a", 0.2598, 0.0175, 0.804], ["C", "2a", 0.2824, 0.6714, 0.1167], ["C", "2a", 0.3394, 0.2872, 0.5903], ["C", "2a", 0.3438, 0.499, 0.6319], ["C", "2a", 0.3524, 0.9144, 0.8891], ["C", "2a", 0.3731, 0.9792, 0.3427], ["C", "2a", 0.3738, 0.7704, 0.3853], ["C", "2a", 0.4823, 0.1758, 0.5819], ["C", "2a", 0.4863, 0.5945, 0.6659], ["O", "2a", 0.0682, 1.0012, 0.3432], ["O", "2a", 0.2114, 0.3319, 0.2862], ["O", "2a", 0.2499, 0.5219, 0.0558], ["O", "2a", 0.357, 0.0124, 0.9682], ["O", "2a", 0.423, 0.736, 0.8757], ["O", "2a", 0.4164, 0.748, 0.1424], ["S", "2a", 0.1787, 0.2912, 0.821], ["S", "2a", 0.1934, 0.0936, 0.2938]], "relaxed_in": "r²SCAN+rVV10", "starting_structure": "a measured one from the Crystallography Open Database"}, "ground_state": {"method": "r²SCAN+rVV10", "program": "our DFT code", "energy_above_hull_meV_per_atom": 220, "magnetic_order": "none"}, "notes_on_the_results": {"notes": ["The remaining notes are on the crystal's structure and ground state.", "Its volume ends 5% smaller than in the measured structure from which it began. The calculation leaves out thermal and zero-point expansion."]}, "run_times": {"this_property": ["Our DFT code, r²SCAN+rVV10 single point with density of states (70 atoms, 45 k-points, 280-point k-mesh for the density of states): 4.9 min on 16 vCPUs (AMD EPYC)."]}}